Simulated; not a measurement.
{"material": "amorphous H₃₈Si₃₄N₂₈ at 1.779 g/cm³", "nominal_atomic_percent": {"H": 38.0, "N": 28.0, "Si": 34.0}, "how_its_cells_were_made": "Learned potentials (NEPs) cooled 6 melts of about 136 atoms (starting temperature 3100 to 3700 K) at 7.4 to 27 K/ps, at the stated density. Of several coolings of each, the amorphous one of lowest energy was annealed by the learned potential PET-MAD. The amorphous ones were 6 from the NEP fitted to PBEsol. VASP, in r²SCAN+rVV10 without spin, then relaxed each glass's atoms at 0 K. Springs hindered gas molecules from forming while it was hot. The density is an input. So fast a quench leaves far more dangling bonds than a real film has, and the composition may really crystallise or unmix.", "cells": 6, "density": {"method": "It's an input.", "g_per_cm3": 1.78}, "pressure": {"method": "The static pressure at that density, in r²SCAN+rVV10 by our DFT code.", "known_error": "It was within 1.5 GPa of VASP's in 19 films. It depends on the quench, and isn't a prediction of a deposited film's stress.", "gpa": -0.6}, "thermal_conductivity": {"method": "Calculated by the harmonic theory of Allen and Feldman, in r²SCAN+rVV10 without spin, by our plane-wave PAW DFT code. That relaxed each cell's atoms again at its volume, to 0.003 eV/Å, and found its force constants by perturbation theory, at 500 eV and the k-point (¼, ¼, ¼). They were interpolated to 4×4×4 wavevectors, with the long-ranged forces of the Born charges. A mode's diffusivity sums its couplings to the others by the heat flux, and we gave that sum's delta function a Gaussian's standard deviation of 1.7 meV, which is four spacings of the lower half of the modes. The modes have Bose–Einstein statistics, and the structure is frozen at every temperature. Anharmonicity, the long free paths of sound waves, any electrons' heat and a film's interfaces are left out.", "known_error": "It failed its check, and can read far too low. For 17 films of silicon nitride, silicon and carbon at room temperature, it gave a median 0.7 of the measured value, and 0.4 to 1.0 for eight in ten. It told them apart no better than one constant does. Hydrogenated silicon came out at a third of the measured value, and a bulk diamond-like carbon at under a tenth. Three carbon films read 0.8 to 1.5 at room temperature, and 0.4 to 0.9 at 100 K.", "numerical_tests": "In tests on ten networks' cells, more k-points moved the value at 300 K by 1% or less, and the Born charges' forces by up to 3%. Twice the atoms raised silicon's by 11%. VASP's force constants, with our own sum, agreed within about 1% in one cell.", "at_300_k_w_per_m_k": 0.491, "its_standard_error_over_the_cells": 0.01, "by_cell_at_300_k_w_per_m_k": {"1": 0.553, "2": 0.468, "3": 0.485, "4": 0.476, "5": 0.497, "6": 0.469}, "thermal_diffusivity_at_300_k_mm2_per_s": 0.316, "by_temperature_w_per_m_k": {"100 K": 0.232, "150 K": 0.324, "200 K": 0.393, "250 K": 0.448, "300 K": 0.491, "400 K": 0.554, "500 K": 0.595, "600 K": 0.621}}, "minimum_thermal_conductivity": {"method": "Cahill and Pohl's formula, for comparison, with the speeds of sound from Voigt's averages of VASP's r²SCAN+rVV10 elastic constants. For those a learned potential proposed how the ions follow a strain.", "known_error": "For 17 films, the value at 300 K was a median 0.75 of the measured one, and 0.55 to 1.5 for eight in ten. It told them apart no better than one constant does.", "longitudinal_and_transverse_speeds_km_per_s": [5.68, 3.31], "at_300_k_w_per_m_k": 1.1, "at_high_temperature_w_per_m_k": 1.2}, "thermodynamics": {"method": "Our harmonic sums over the same r²SCAN+rVV10 modes of our DFT code, at constant volume.", "known_error": "They weren't checked against measurements. They leave out anharmonicity, expansion, the glass transition and the configurational entropy.", "heat_capacity_j_per_g_k": {"100 K": 0.271, "150 K": 0.436, "200 K": 0.594, "250 K": 0.742, "300 K": 0.873, "400 K": 1.08, "500 K": 1.23, "600 K": 1.33}, "vibrational_entropy_at_300_k_j_per_k_and_mole_of_atoms": 10.5, "zero_point_energy_mev_per_atom": 148.0}, "vibrations": {"method": "Our sums over the same harmonic r²SCAN+rVV10 modes and Allen–Feldman diffusivities of our DFT code, with the cells pooled. A participation ratio is 1 where all atoms share a mode's energy equally.", "known_error": "They weren't checked against measurements. In four cells of various glasses, VASP's wavenumbers agreed within about 5 cm⁻¹ (root mean square). So small a cell describes the lowest band poorly, and overstates a localised mode's participation ratio.", "columns": ["per cent of the modes", "their mean diffusivity in mm²/s", "per cent of the conductivity at 300 K", "their mean participation ratio at Γ", "per cent of the infrared intensity at Γ, by the Born charges of every cell"], "by_wavenumber_per_cm": {"0 to 100": [4.1, 0.695, 18.3, 0.17, 0.1], "100 to 200": [8.4, 0.449, 23.6, 0.27, 0.3], "200 to 300": [9.0, 0.39, 20.3, 0.35, 0.6], "300 to 400": [8.4, 0.34, 14.8, 0.32, 1.0], "400 to 500": [6.9, 0.24, 7.6, 0.26, 2.4], "500 to 600": [6.5, 0.171, 4.2, 0.24, 2.8], "600 to 700": [7.2, 0.099, 2.2, 0.17, 5.2], "700 to 800": [8.3, 0.101, 2.0, 0.15, 19.0], "800 to 900": [10.0, 0.175, 3.3, 0.23, 33.9], "900 to 1000": [12.5, 0.15, 2.7, 0.2, 16.1], "1000 to 1100": [5.0, 0.166, 0.9, 0.13, 6.5], "1100 to 1200": [0.9, 0.036, 0.0, 0.02, 1.0], "1200 to 1300": [0.1, 0.02, 0.0, 0.02, 0.2], "1700 to 1800": [0.1, 0.022, 0.0, 0.01, 0.7], "2000 to 2100": [0.3, 0.004, 0.0, 0.01, 0.9], "2100 to 2200": [2.9, 0.006, 0.0, 0.01, 3.2], "2200 to 2300": [8.5, 0.01, 0.0, 0.02, 5.9], "2300 to 2400": [0.8, 0.002, 0.0, 0.01, 0.3], "3500 to 3600": [0.1, 0.0, 0.0, 0.01, 0.0]}}, "dielectric_response": {"method": "Perturbation theory in r²SCAN+rVV10 by our DFT code, on a shifted 2×2×2 mesh, with the ions' part from the harmonic modes at Γ. One soft mode can dominate that part in a cell, so these are medians over every cell.", "known_error": "These weren't checked against measurements, and defect levels in a quenched cell's gap can inflate them. In 16 cells the electronic constant was a median 7% above that of a method in VASP, and the static one 11%.", "electronic_dielectric_constant": 3.35, "static_dielectric_constant": 5.26, "mean_born_charges_e": {"H": -0.42, "N": -2.28, "Si": 2.34}}, "run_times": ["r²SCAN+rVV10 relaxation, perturbation theory with a field and Allen–Feldman sums in our DFT code, 6 runs (136 to 137 atoms): 1,717 to 2,200 s each on 16 vCPUs (AMD EPYC)."]}